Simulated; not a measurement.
{"step": "SiCl4* → SiCl3* + Cl*", "covered_by": "O*, 15 in the cell, or 12.1 a nm²", "face": "tetragonal MoSi₂(112)", "about": "Part of a network of reactions for the thermal atomic layer deposition of MoSi2 on itself. The slab was cut from the crystal at rev-vdW-DF2's lattice (a = 3.215, c = 7.867 Å), and is 8.3 Å thick, with its lowest 57% of atoms held and Si outermost. In rev-vdW-DF2 it had the lowest surface energy of 19 endings of 9 low-index faces that aren't polar, each in its smallest cell, at chemical potentials midway between those of the film's equilibria with its two neighbouring solids. In rev-vdW-DF2's tests of this slab with Cl, CO and an adatom, a finer k-mesh than the energies' moved an energy of adsorption by up to 0.02 eV (1.8%), a wider cell (where the site was the same) by 0.03 eV (2.3%), and more held layers by 0.09 eV (7.4%), where the percentages are of those energies' mean size. Its outer atoms shift off their symmetric places, in patterns that lie within 0.02 eV a cell of one another. The film is taken to be this form of the crystal, though it may grow in another, or be amorphous.", "method": "Plane-wave PAW DFT in our DFT code. rev-vdW-DF2 made the structures and vibrations, from starts that learned potentials proposed, and r²SCAN+rVV10, optB88-vdW and RPBE are single points on those structures. optB88-vdW is close kin to rev-vdW-DF2, so their agreement shows little. RPBE has no dispersion, so it binds large fragments too weakly, to the slab and to each other. A star marks what is adsorbed. Energies are electronic, with no zero-point energy unless they say so. PET-MAD ran with D3 dispersion. The slab is Mo24Si60, with its lowest 48 atoms held, in a cell of 1.24 nm² by 27.5 Å, with a dipole correction. Its k-mesh is 2×2 shifted for structures and 3×3 for energies, which are extrapolated from a Gaussian smearing of 0.2 eV. Each energy had a search for lower electronic states. rev-vdW-DF2's also tested for a magnet, and the other methods have spin only where it found one. In a bond or a structure the slab's atoms are marked (s) and the layer's (l), and z is from the slab's highest atom under the layer alone. Atoms count as bonded within 1.22 times the sum of their covalent radii plus 0.1 Å, and hollows of different stacking aren't told apart. Wavenumbers are with the slab held still, so by the reduced mass the stretch of a bond to one of its atoms is too low, by up to about half where that atom is much the lighter. The layer is held still too, so the stretch of a heavy atom's bond to one of its light atoms can be several times too low. The layer's copies are spectators, and whatever the equation names is added to them. Every structure has that same count, which stay whole on the slab but are arranged anew, and its energy is taken against the layer alone, as its own search arranged it, which needn't be the lowest way. What is added can squeeze the spectators into the rest of a small cell, which can cost more than on a wide face at this coverage. Only a metal atom that is added, bare or in a complex, may bond to spectators, and not if one of its ligands is their like. Any other bond to one counts as another species, and so as another step. Whether such a layer would form, or last at a process's temperature, isn't tested here. Each reactant and product is at its lowest found, in a cell of its own with the whole layer. But SiCl4* was sought by landing the free molecule, so a lower form may lie behind a barrier. A path may pass through such a form, and the values still count from the given one.", "the_layer_alone_in_rev-vdW-DF2": {"copies_by_their_bonds": {"O to 2 Si": 9, "O to 1 Mo and 2 Si": 6}, "it_rebuilds_the_face": "It moves atoms of the slab by up to about 1.5 Å."}, "search": "The learned potential PET-MAD began 18 scans and 40 guesses with the bonds half made, tried tops in 112 further arrangements of the spectators, and refined the lowest. DFT tried 3 of its lowest paths, and a lower one may exist. Moves between sites, of the spectators too, are taken to be faster than the step.", "known_errors": ["Against 15 barriers of small molecules on Ru, Rh, Ir and NiAl, derived from measurements (three are those of functionals that match molecular beams, one of them RPBE), the mean absolute error was 0.41 eV (46% of the mean size) in rev-vdW-DF2, 0.50 (55%) in r²SCAN+rVV10, 0.35 (39%) in optB88-vdW and 0.16 (18%) in RPBE. On average rev-vdW-DF2 put the 7 from the gas 0.56 eV (77%) too low, the 5 splittings on the surface 0.29 eV (31%) too low and the 3 recombinations 0.28 eV (22%) too high. In rev-vdW-DF2, 29 differences between them of over 0.2 eV (0.87 on average) were 58% off, and 86% had the right sign. So rev-vdW-DF2 missed our pass mark (0.2 eV and 25%, with differences under 50% off and 85% right in sign). RPBE met it. Trends between faces are barely tested. No measured case had a halogen, a precursor or a large ligand, or was on Mo or a silicide.", "That check is of clean faces. Among spectators only two values were checked, water's binding among O on Ru and CO's barrier to burning among O on Rh (with 0.44 of a layer, against the measured 0.5), and the mean absolute error was 0.18 eV (20% of the mean size) in rev-vdW-DF2, 0.33 (37%) in r²SCAN+rVV10, 0.18 (21%) in optB88-vdW and 0.27 (30%) in RPBE. These are too few for a pass.", "A lower arrangement may exist. A fragment that is no step's reactant has seldom had such a start.", "Of 161 random states and tops on covered faces, a search twice as long from another seed found one lower by over 0.1 eV for 29 (18%), by 1.12 eV at most, and only a higher one for 25. It found one for 1 of the 2 that had none.", "In 14 random cases with no spin in the narrower cells, VASP's r²SCAN+rVV10 gave the saddles' heights over their two ends within 0.008 eV of this program's on average (1.0% of their mean size), and 0.04 eV at worst."], "outcome": "The top is a saddle that was converged on DFT's forces, with a negative curvature along its mode. DFT relaxations from its two sides gave the structures before and after it. Those could stop at 0.05 eV/Å, so either may be a shelf and no true minimum.", "top_above_the_reactants_eV": {"covered": {"rev-vdW-DF2": 1.37, "r²SCAN+rVV10": 1.52, "optB88-vdW": 1.32, "RPBE": 1.36, "range": "0.20 eV, 14% of their mean size (0.20 eV without RPBE)"}, "clean": {"r²SCAN+rVV10": 0.95, "optB88-vdW": 0.87, "RPBE": 1.13}}, "top_above_the_free_molecule_eV": {"covered": {"rev-vdW-DF2": 0.85, "r²SCAN+rVV10": 0.95, "optB88-vdW": 0.64, "RPBE": 1.63, "range": "0.99 eV, 97% of their mean size (0.31 eV without RPBE)", "signs": "agree"}, "clean": {"r²SCAN+rVV10": 0.53, "optB88-vdW": 0.36, "RPBE": 1.36}}, "top_above_the_products_eV": {"covered": {"rev-vdW-DF2": 1.77, "r²SCAN+rVV10": 1.81, "optB88-vdW": 1.87, "RPBE": 1.41, "range": "0.46 eV, 27% of their mean size (0.10 eV without RPBE)"}, "clean": {"r²SCAN+rVV10": 2.5, "optB88-vdW": 2.33, "RPBE": 2.49}}, "reaction_energy_eV": {"covered": {"rev-vdW-DF2": -0.41, "r²SCAN+rVV10": -0.29, "optB88-vdW": -0.55, "RPBE": -0.05, "range": "0.50 eV, 154% of their mean size (0.26 eV without RPBE)", "signs": "agree"}, "clean": {"rev-vdW-DF2": -1.45, "r²SCAN+rVV10": -1.54, "optB88-vdW": -1.46, "RPBE": -1.36}}, "rise_of_the_top_from_the_clean_face_eV": {"r²SCAN+rVV10": 0.42, "optB88-vdW": 0.28, "RPBE": 0.28, "signs": "agree"}, "rates": {"about": "By transition-state theory, at kT/h over the highest in free energy of the top and the two sides, with no tunnelling, diffusion or count of equivalent paths. Where two fragments meet, a constant is per site, and is to be multiplied by both coverages. The adsorbate's atoms vibrate harmonically on a rigid slab, with imaginary modes and those under 50 cm⁻¹ raised to that, which understates the entropy of what is loosely bound. They leave out the layer's own vibrations and the entropy of its arrangements.", "°C": [200, 300, 400], "forward": {"rev-vdW-DF2_zero_point_change_to_the_top_eV": -0.04, "rev-vdW-DF2_prefactor_over_the_top_at_300_°C_per_s": "6.2e+12", "log10_rate_constant_per_s": {"rev-vdW-DF2": [-1.4, 1.1, 2.9], "r²SCAN+rVV10": [-3.1, -0.3, 1.7], "optB88-vdW": [-1.0, 1.5, 3.2], "RPBE": [-1.4, 1.1, 2.9], "range": [2.1, 1.8, 1.5], "range_without_RPBE": [2.1, 1.8, 1.5]}}, "backward": {"rev-vdW-DF2_zero_point_change_to_the_top_eV": -0.02, "rev-vdW-DF2_prefactor_over_the_top_at_300_°C_per_s": "2.3e+13", "log10_rate_constant_per_s": {"rev-vdW-DF2": [-5.3, -2.0, 0.3], "r²SCAN+rVV10": [-5.7, -2.3, 0.0], "optB88-vdW": [-6.3, -2.9, -0.4], "RPBE": [-1.4, 1.2, 3.0], "range": [4.9, 4.1, 3.4], "range_without_RPBE": [1.0, 0.9, 0.7]}}, "from_the_gas": {"about": "Of an ideal gas that is trapped at every collision, and then either leaves or takes this step, on 15 sites a nm². It assumes a free way to where the path begins, which may be a ready hole in the layer, so the real chance may be orders of magnitude lower.", "collisions_per_site_and_s_at_10_Pa": [6200.0, 5600.0, 5200.0], "log10_chance_per_collision_if_the_way_in_is_free": {"rev-vdW-DF2": [-12.3, -10.5, -9.2], "r²SCAN+rVV10": [-13.4, -11.4, -10.0], "optB88-vdW": [-10.0, -8.7, -7.7], "RPBE": [-20.6, -17.4, -15.1], "range": [10.6, 8.7, 7.4], "range_without_RPBE": [3.4, 2.7, 2.3]}}}, "in_rev-vdW-DF2": {"apart": {"SiCl4*": "no bond to the slab", "Cl*": "Cl to 1 Si", "SiCl3*": "Si to 1 Si; Cl to 1 Si"}, "along_the_path": {"before": {"eV_against_the_top_on_the_structures_mesh": -1.29, "parting_Cl1–Si2_Å": 2.06, "bonded": "no bond to the slab"}, "top": {"eV_against_the_top_on_the_structures_mesh": 0.0, "parting_Cl1–Si2_Å": 2.97, "bonded": "Cl to 1 Si"}, "after": {"eV_against_the_top_on_the_structures_mesh": -1.05, "parting_Cl1–Si2_Å": 3.32, "bonded": "Cl to 1 Si; Si to 1 Si"}}, "at_the_top": {"bonds_to_the_slab_Å": {"Cl1–Si(s)": [2.14]}, "own_bonds_Å": {"Si2–Cl3": 2.05, "Si2–Cl4": 2.05, "Si2–Cl5": 2.05}, "bader_charge_e": -0.51, "bader_charges_e": {"Cl1": -0.7, "Si2": 2.24, "Cl3": -0.68, "Cl4": -0.69, "Cl5": -0.69}, "work_function_eV": {"the_layer_alone": 5.82, "with_it": 5.7}, "moment_of_the_cell_μB": 0.74, "wavenumbers_cm-1": "31i 12 23 38 42 54 89 110 153 159 214 274 402 563 566", "to_the_nearest_spectators_Å": ["Cl1–O(l) 2.95", "Cl1–O(l) 3.08", "Cl3–O(l) 3.41"]}}, "notes": ["In RPBE the reactant lies above the free molecule at this structure, so barriers and rates from that state mean little there."], "doubts": ["Some of these results are doubtful; see the notes after them."], "notes_on_the_results": {"doubts": ["SiCl4*, with the layer, moves an atom of the slab by about 1.46 Å, so it doesn't simply lie on the face as that was cut.", "Cl*, with the layer, moves an atom of the slab by about 1.47 Å, so it doesn't simply lie on the face as that was cut.", "SiCl3*, with the layer, moves an atom of the slab by about 1.48 Å, so it doesn't simply lie on the face as that was cut.", "In rev-vdW-DF2 1 of 5 starts of SiCl3* on the clean face didn't stay as they were. The lowest of those became SiCl2* + Cl*, 0.23 eV below the given state, which may be short-lived.", "The top, with the layer, moves an atom of the slab by about 1.47 Å, so it doesn't simply lie on the face as that was cut."]}, "run_times": ["a search for a fragment's layers with the learned potential PET-MAD (105 atoms): 2,355 s on 16 vCPUs (AMD EPYC).", "anneals by molecular dynamics, and relaxations with a learned potential, and not DFT (99 atoms): 109 s on one shared H100.", "relaxations with a learned potential, and not DFT (99 atoms): 1 s on one shared H100.", "rev-vdW-DF2 relaxation of a slab in our DFT code, 5 runs (99 atoms): 56 to 206 s each on 16 vCPUs (AMD EPYC, Intel Xeon).", "rev-vdW-DF2 single point on a slab in our DFT code, with a search for lower electronic states, 4 runs (99 to 104 atoms): 34 to 2,074 s each on 16 vCPUs (AMD EPYC, Intel Xeon).", "a search for a fragment's poses with the learned potential PET-MAD (89 atoms): 481 s on 16 vCPUs (AMD EPYC).", "a search for a step's saddles with the learned potential PET-MAD, 2 runs (89 to 104 atoms): 1,391 to 2,326 s each on 16 vCPUs (AMD EPYC, Intel Xeon).", "a search for a fragment's poses among spectators with the learned potential PET-MAD (104 atoms): 649 s on 16 vCPUs (Intel Xeon).", "rev-vdW-DF2 search for a saddle and its ends in our DFT code, with the learned potential PET-MAD choosing the steps, 2 runs (104 atoms): 1,446 to 2,080 s each on 16 vCPUs (Intel Xeon).", "r²SCAN+rVV10 single point on a slab in our DFT code, with a search for lower electronic states (99 atoms): 184 s on 16 vCPUs (AMD EPYC).", "optB88-vdW single point on a slab in our DFT code, with a search for lower electronic states (99 atoms): 73 s on 16 vCPUs (AMD EPYC).", "RPBE single point on a slab in our DFT code, with a search for lower electronic states (99 atoms): 50 s on 16 vCPUs (AMD EPYC).", "r²SCAN+rVV10 single point on a slab in our DFT code, with a search for lower electronic states, 2 runs (104 atoms): 604 to 607 s each on 32 vCPUs (Intel Xeon).", "optB88-vdW single point on a slab in our DFT code, with a search for lower electronic states, 2 runs (104 atoms): 361 to 369 s each on 32 vCPUs (Intel Xeon).", "RPBE single point on a slab in our DFT code, with a search for lower electronic states, 2 runs (104 atoms): 239 to 443 s each on 32 vCPUs (Intel Xeon).", "rev-vdW-DF2 force constants of an adsorbate by finite differences in our DFT code, 2 runs (104 atoms): 1,604 to 1,836 s each on 16 vCPUs (Intel Xeon).", "rev-vdW-DF2 single point on a slab in our DFT code, with a search for lower electronic states (104 atoms): 447 s on 32 vCPUs (Intel Xeon)."]}